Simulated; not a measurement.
{"formula": "Na6HgCl8", "space_group": "Fm-3m", "property": "refractive index and optical absorption", "method": {"name": "r²SCAN by independent particles, moved to HSE06's gap, without excitons, local fields, phonons or spin–orbit coupling", "program": "dft", "known_error": "In our tests on 54 crystals with direct gaps over 1.2 eV, it missed the refractive index measured below the gap by 3% on average, while Abbe numbers were about a quarter too high, and absorption near the edge was often only half the measured."}, "notes": ["If p, d or f levels of Hg form a band edge, spin–orbit coupling mixes them, which can brighten a weak or forbidden transition, though not one that parity forbids.", "The onsets share the error of HSE06's gap. In our tests on 150 semiconductors to which it gave 1 to 4 eV, HSE06 missed the measured gap by 0.3 eV on average, and was up to about 1 eV too narrow in ionic ones.", "The remaining notes are on the crystal's structure and ground state.", "The gap of a halide in r²SCAN is typically 25 to 35% too narrow, by our tests."], "structure": {"cell": {"a": 11.231}, "sites": [["Na", "24d", 0, 0.25, 0.25], ["Hg", "4a", 0, 0, 0], ["Cl", "8c", 0.25, 0.25, 0.25], ["Cl", "24e", 0.24, 0, 0]], "relaxed_in": "r²SCAN", "starting_structure": "a calculated one, made by putting other elements into a structure from the Materials Project or the Crystallography Open Database and relaxing it with the learned potential PET-OMat"}, "values": {"refractive_index_at_long_wavelengths": 1.66, "electronic_permittivity": 2.76, "refractive_index_at_589_nm": 1.69, "abbe_number": 34, "onset_of_direct_absorption_at_1_per_μm_eV": 4.68, "onset_above_band_gap_eV": 0.68, "onset_of_direct_absorption_at_10_per_μm_eV": 5.29, "direct_absorption_at_589_nm_per_μm": 0, "efficiency_of_an_ideal_solar_cell_0.5_μm_thick_by_direct_absorption_percent": 0.0}, "ground_state": {"method": "r²SCAN", "program": "dft", "energy_above_hull_meV_per_atom": 3, "magnetic_order": "none"}, "notes_on_the_results": {"notes": ["Every transition is moved up by 0.83 eV, which makes the least direct gap 4.00 eV, as in HSE06. That is also its band gap.", "The transition across r²SCAN's least direct gap, at Γ, is forbidden or nearly so: its Kane energy 2|p|²/m is under 0.01 eV. The first transition at that point whose mean Kane energy is 1 eV or more lies 0.69 eV higher.", "Direct absorption that is under 1 per μm, but can still matter in a thick piece, begins at the least direct gap of 4.00 eV.", "Up to 11 eV, the mean ε₂, smoothed by 0.1 eV, has peaks of 1.9 at 5.8 eV, 1.9 at 6.8 eV and 3.0 at 9.1 eV."]}, "run_times": {"this_property": ["HSE06 single point with band energies (15 atoms, 16 k-points, bands at 2 k-points): 9 s on 16 vCPUs (AMD EPYC).", "r²SCAN single point with independent-particle optics (15 atoms, 4×4×4 k-mesh, 131 bands, k·p interpolation between the k-points): 39 s on 4 vCPUs (Intel Xeon).", "r²SCAN single point with independent-particle optics (15 atoms, 4×4×4 k-mesh, 1 k-point for the optics, 30 empty bands): 15 s on 4 vCPUs (Intel Xeon).", "Together these used 6.0 vCPU-minutes."]}}